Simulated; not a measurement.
{"material": "amorphous C₈₄Si₉O₇ at 2.307 g/cm³", "nominal_atomic_percent": {"C": 84.0, "O": 7.0, "Si": 9.0}, "how_its_cells_were_made": "Learned potentials (NEPs) cooled 6 melts of about 100 atoms (starting temperature 4500 to 4900 K) at 160 to 680 K/ps, at the stated density. Of several coolings of each, the amorphous one of lowest energy was annealed by the learned potential PET-MAD. The amorphous ones were 4 from NEP89. VASP, in r²SCAN+rVV10 without spin, then relaxed each glass's atoms at 0 K. Springs hindered gas molecules from forming while it was hot, and O from bonding to C or H. The density is an input. So fast a quench leaves far more dangling bonds than a real film has, and the composition may really crystallise or unmix.", "cell": "Number 1 of 4. One cell's values scatter about the glass's.", "atoms_in_the_cell": {"C": 84, "O": 7, "Si": 9}, "structure": {"method": "A learned potential's quench, last relaxed in r²SCAN+rVV10 by our DFT code.", "cubic_cell_side_angstrom": 9.962, "positions_angstrom": {"C": [[0.94, 1.45, 0.34], [0.95, 7.33, 0.53], [1.78, 8.71, 4.43], [0.37, 6.76, 1.75], [3.48, 1.68, 7.59], [0.04, 2.5, 2.32], [1.1, 4.14, 8.68], [3.06, 8.2, 9.63], [9.13, 5.96, 1.98], [6.43, 3.71, 7.68], [4.55, 4.78, 0.22], [7.44, 9.23, 8.34], [2.44, 1.02, 8.29], [1.92, 3.64, 1.07], [5.53, 5.26, 5.08], [2.18, 0.06, 4.66], [7.54, 5.49, 6.34], [3.1, 4.76, 7.84], [2.93, 3.36, 3.35], [1.73, 4.58, 7.45], [4.98, 8.31, 8.41], [7.46, 5.18, 3.67], [4.64, 1.06, 0.38], [0.68, 7.56, 6.64], [2.17, 4.11, 4.56], [1.57, 0.45, 7.31], [2.26, 8.96, 1.93], [3.34, 4.62, 9.28], [4.04, 2.0, 5.08], [8.46, 0.77, 0.43], [8.19, 0.99, 1.81], [2.17, 0.69, 5.98], [6.02, 5.17, 0.04], [6.66, 1.66, 8.99], [7.25, 0.33, 9.52], [0.99, 7.16, 2.94], [6.51, 5.04, 2.55], [2.78, 0.31, 2.08], [4.5, 7.08, 6.42], [8.22, 6.03, 9.51], [8.83, 5.49, 3.36], [4.45, 8.53, 9.68], [8.76, 3.02, 8.24], [6.95, 5.07, 7.54], [9.76, 3.7, 8.72], [6.98, 5.54, 8.92], [9.79, 5.63, 4.47], [5.22, 1.74, 9.22], [3.27, 1.01, 0.76], [4.26, 4.66, 7.03], [3.28, 2.04, 3.83], [6.87, 5.28, 1.22], [6.28, 8.49, 7.91], [2.09, 8.2, 0.69], [9.26, 6.47, 8.72], [2.73, 0.79, 3.46], [2.24, 1.16, 9.75], [3.27, 1.55, 6.17], [7.28, 2.76, 8.35], [0.91, 2.59, 1.31], [2.96, 3.86, 1.96], [3.39, 4.43, 4.26], [5.15, 4.73, 2.71], [9.64, 2.78, 5.9], [1.35, 7.49, 7.98], [0.52, 7.09, 9.11], [9.72, 0.94, 9.76], [4.72, 5.69, 6.22], [5.1, 3.52, 7.45], [1.77, 8.3, 3.06], [1.21, 7.63, 5.23], [2.72, 7.7, 8.29], [2.09, 4.16, 9.75], [9.34, 2.18, 7.11], [9.16, 8.17, 6.61], [8.95, 1.76, 2.76], [8.65, 9.11, 7.67], [3.93, 7.68, 7.56], [4.22, 4.49, 1.6], [6.93, 5.23, 5.03], [4.71, 4.87, 4.03], [4.53, 2.38, 8.13], [8.16, 5.79, 0.97], [0.68, 6.73, 4.27]], "O": [[5.54, 0.05, 5.98], [8.5, 8.74, 3.34], [7.03, 2.29, 5.0], [6.4, 8.66, 1.74], [6.95, 8.07, 5.04], [6.1, 0.42, 3.56], [8.62, 0.34, 5.26]], "Si": [[0.73, 4.34, 5.72], [9.09, 6.36, 6.85], [5.84, 8.4, 6.15], [5.75, 1.27, 4.91], [5.71, 9.54, 0.56], [9.81, 0.52, 7.9], [8.6, 1.85, 4.66], [7.26, 9.63, 2.7], [8.45, 8.73, 4.99]]}}, "density": {"method": "It's an input.", "g_per_cm3": 2.31}, "pressure": {"method": "The static pressure at that density, in r²SCAN+rVV10 by our DFT code.", "known_error": "It was within 1.5 GPa of VASP's in 19 films. It depends on the quench, and isn't a prediction of a deposited film's stress.", "gpa": -2.7}, "thermal_conductivity": {"method": "Calculated by the harmonic theory of Allen and Feldman, in r²SCAN+rVV10 without spin, by our plane-wave PAW DFT code. That relaxed the cell's atoms again at its volume, to 0.003 eV/Å, and found its force constants by perturbation theory, at 500 eV and the k-point (¼, ¼, ¼). They were interpolated to 4×4×4 wavevectors. The long-ranged forces of the Born charges are left out in this cell, where the filled and empty levels at that k-point, which may be a defect's, lie within 0.5 eV, and the levels there are smeared by 0.05 eV. A mode's diffusivity sums its couplings to the others by the heat flux, and we gave that sum's delta function a Gaussian's standard deviation of 2.4 meV, which is four spacings of the lower half of the modes. The modes have Bose–Einstein statistics, and the structure is frozen at every temperature. Anharmonicity, the long free paths of sound waves, any electrons' heat and a film's interfaces are left out.", "known_error": "It failed its check, and can read far too low. For 17 films of silicon nitride, silicon and carbon at room temperature, it gave a median 0.7 of the measured value, and 0.4 to 1.0 for eight in ten. It told them apart no better than one constant does. Hydrogenated silicon came out at a third of the measured value, and a bulk diamond-like carbon at under a tenth. Three carbon films read 0.8 to 1.5 at room temperature, and 0.4 to 0.9 at 100 K.", "cautions": ["Some of these results are doubtful; see the notes after them."], "at_300_k_w_per_m_k": 1.57, "along_x_y_and_z_at_300_k_w_per_m_k": [1.81, 0.886, 2.0], "by_temperature_w_per_m_k": {"100 K": 0.456, "150 K": 0.786, "200 K": 1.09, "250 K": 1.35, "300 K": 1.57, "400 K": 1.89, "500 K": 2.1, "600 K": 2.25}, "notes_on_the_results": {"cautions": ["In this cell, halving or doubling the Gaussian changes the value at 100 K by 13%."]}}, "notes_on_the_results": {"remarks": ["2 of the 6 melts ended with crystallites or stacked layers, and are left out."]}, "run_times": ["r²SCAN+rVV10 relaxation, perturbation theory and Allen–Feldman sums in our DFT code (100 atoms): 382 s on 16 vCPUs (AMD EPYC)."]}